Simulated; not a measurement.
{"formula": "BiOF", "space_group": "P4/nmm", "property": "lattice thermal conductivity", "of": {"temperature_K": 300}, "method": {"name": "the phonons' Boltzmann equation with three-phonon, four-phonon and isotope scattering, and wave-like tunnelling between branches, on forces from r²SCAN", "program": "The DFT code, phono3py 4.13 and FourPhonon 1.3, with our own scripts for the force constants", "known_error": "In our tests near 300 K, some in PBEsol, crystals that were too anharmonic for this method or had imaginary modes came out at 0.3 to 4 times the measured value."}, "notes": ["The crystal is taken as perfectly ordered, and any mixing of its elements on one kind of site, as in a solid solution, would usually lower the conductivity, and greatly if their masses differ widely.", "Wavevectors q are in the reciprocal axes of the conventional cell.", "The vibrations are calculated without spin–orbit coupling, which can shift them with such heavy atoms.", "The remaining notes are on the crystal's structure and ground state.", "A crystal with this formula and space group has been made, but this one began from another, predicted structure, and needn't have the same arrangement of atoms.", "With spin–orbit coupling a gap in r²SCAN is usually too narrow, so it needn't be nearer the real one than the gap without."], "caution": "Some of these results are doubtful; see the notes after them.", "values": {"conductivity_W_per_m_K": null}, "structure": {"origin_choice": 2, "cell": {"a": 3.979, "c": 5.764}, "sites": [["Bi", "2c", 0.25, 0.25, 0.2152], ["O", "2a", 0.75, 0.25, 0], ["F", "2b", 0.75, 0.25, 0.5]], "relaxed_in": "r²SCAN", "starting_structure": "a calculated one from the Open Quantum Materials Database"}, "ground_state": {"method": "r²SCAN", "program": "dft", "energy_above_hull_meV_per_atom": 23, "magnetic_order": "none"}, "notes_on_the_results": {"notes": ["The conductivity isn't settled, since at 300 K the calculated widths of its phonons are on average 15.5% of their frequencies, counting none as over 100%, and we trust this perturbation theory only up to 8%. The fitted force constants give no imaginary phonon.", "The solution itself came to 1.67 W/(m K), as a mean over directions. That and the figures below may be far off, and count as no values. In our tests, crystals that were too anharmonic mostly came out at 0.4 to 0.9 times their measured conductivities, but CuI at 4 times. The force constants were fitted to the forces in 108 randomly displaced supercells, with Born charges found by perturbation theory with r²SCAN.", "By direction, the solution came to 1.91 W/(m K) in the plane of a and b, and 1.18 along c.", "The heat capacity is 2.45 MJ/(m³ K). In displacements as large as classical thermal motion's, the cubic forces are 17% of the harmonic ones. The strongest bonds set that figure, which says little of a loosely held atom. Over all the modes, most of which carry little heat, the phonons' widths are on average 15.5% of their frequencies. Four-phonon collisions make 24% of the scattering of those that carry the heat.", "Half of the heat is carried by phonons below 70 cm⁻¹, and nine tenths below 322, in a spectrum that reaches 528. Half is carried by free paths of over 1.4 nm, in modes that hold 3.5% of the heat capacity. Half is carried by phonons that are faster than 2.2 km/s, and half by those that live longer than 0.65 ps. These medians follow whichever modes still carry the heat, so more scattering can raise them.", "By frequency, in steps of 50 cm⁻¹ from zero, the shares of the heat are 44, 16, 11, 6, 3, 6, 7 and 3%, with 4% above 400. By branch, counted from the lowest at each wavevector, the first 6 carry 18, 20, 13, 8, 4 and 3%, and the other 12 together 33%.", "These are the 8 modes with the largest shares of the heat on this mesh of 2,025 wavevectors, each with its number of equivalent wavevectors, its frequency, speed and lifetime, and their joint share: branch 2 at q = (1/15, 0, 0), ×4, 15 cm⁻¹, 2.6 km/s, 42 ps, 3.9%; branch 3 at q = (1/15, 0, 0), ×4, 25 cm⁻¹, 4.4 km/s, 14 ps, 3.5%; branch 1 at q = (1/15, 0, 1/9), ×8, 20 cm⁻¹, 2.3 km/s, 20 ps, 2.8%; branch 1 at q = (1/15, 0, 0), ×4, 11 cm⁻¹, 2.0 km/s, 44 ps, 2.2%; branch 2 at q = (1/15, 0, 1/9), ×8, 20 cm⁻¹, 2.2 km/s, 17 ps, 2.2%; branch 3 at q = (1/15, 0, 1/9), ×8, 36 cm⁻¹, 4.1 km/s, 4.0 ps, 1.7%; branch 3 at q = (1/15, 1/15, 0), ×4, 38 cm⁻¹, 4.7 km/s, 5.5 ps, 1.4%; branch 2 at q = (1/15, 1/15, 1/9), ×8, 25 cm⁻¹, 2.3 km/s, 12 ps, 1.3%. The modes nearest Γ also stand for the longer waves that the mesh misses, so their shares, and those of the lowest frequencies, depend on the mesh. The four-phonon rates are sampled at random, so the lifetime and share of a mode that is scattered mostly that way can be far off.", "It would be 25% higher without four-phonon scattering, the same with one isotope of each element, and the same by relaxation times, which treat every collision as resisting the flow. Tunnelling between modes gives 31% of it, or 0.51 W/(m K), which is left out of the shares of the heat above. Our own correction for the longest sound waves, which phono3py's mesh samples poorly, gives 7% of the conductivity. In grains of 100 nm, whose walls scatter every phonon, it is 1.52 W/(m K), or 91% as much. That includes 0.51 W/(m K) of tunnelling, which was calculated again with the walls' scattering added to the modes' widths. Of the heat in those grains, tunnelling aside, half is carried below 88 cm⁻¹ and nine tenths below 332, and the lowest three branches carry 45%. With tunnelling, the conductivity within such a grain is 1.74 W/(m K) along a, 1.74 along b and 1.09 along c. Tunnelling isn't calculated again for the mean values without four-phonon scattering and with one isotope of each element, but is held at 0.51 W/(m K).", "By the fitted force constants, the lowest optical mode at Γ is 64 cm⁻¹, moving the atoms mostly perpendicular to c, with 98% of its kinetic energy on Bi; and the lowest mode of the waves that double the cell, at Z, is 39 cm⁻¹, moving the atoms mostly perpendicular to c, with 95% of its kinetic energy on Bi. Under 40 cm⁻¹ the fit can be off by tens of cm⁻¹, and can hide a weak instability. A mode can be low because its atoms are heavy, so these shares needn't show which atom is held most loosely.", "At 300 K its phonons are strongly damped. Heat then also shifts their frequencies, which is left out, and can change the value by a third or more.", "A separate calculation of its harmonic spectrum, by frozen waves, found no imaginary mode at its own wavevectors.", "The remaining notes are on the crystal's structure and ground state.", "The crystal lies 23 meV per atom above another structure of this formula, one built by analogy with a form of ScOF, in space group Pbcm.", "Without spin–orbit coupling, a wide gap in r²SCAN of an oxide of Bi is typically within about 10% of the measured edge of absorption."]}, "run_times": {"this_property": ["Drawing of randomly displaced supercells: 1 s on 4 vCPUs (AMD EPYC).", "r²SCAN single point, 112 runs: from 8 s (18 atoms, 12 k-points) to 42 s (30 atoms, 18 k-points) on 4 vCPUs (Intel Xeon), summing to 36 min.", "r²SCAN DFPT permittivity and Born charges with their ground state (6 atoms, 96 k-points, further k-points of its own for the field's response): 15 s on 4 vCPUs (Intel Xeon).", "phono3py and FourPhonon, phonon Boltzmann transport with three-phonon scattering and randomly sampled four-phonon processes, after a fit of force constants to given forces (6 atoms, 2,025 three-phonon q-points): 3.6 min on 16 vCPUs (AMD EPYC).", "Together these used 3.4 vCPU-hours."]}}